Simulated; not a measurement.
{"formula": "Pt9In2Sb", "space_group": "P4/mmm", "property": "Mössbauer parameters", "of": {"nucleus": "121Sb"}, "method": {"name": "r²SCAN", "program": "dft", "known_error": "In our tests its isomer shifts missed 16 measured ones by 0.5 mm/s on average, and its quadrupole couplings missed 83 measured ones of various elements, three of them Sb's, by 10% in the median."}, "notes": ["The parameters are for atoms at rest. Velocities are for the γ ray of 37.13 keV. The coupling is eQVzz, for the ground level's tabulated quadrupole moment Q of −543 mb (Stone, IAEA, INDC(NDS)-0833, 2021).", "The isomer shift is against InSb, from the density at the nucleus by a straight line that is fitted to the measured shifts of 16 sites. In our tests that line put InSb itself at +0.47 mm/s, and not at zero. How well it ranks similar crystals hasn't been tested.", "Spin–orbit coupling is left out, which can move the gradients at and beside Pt, In and Sb. In our tests it moved some heavy elements' by next to nothing, and Bi's in Bi₂Se₃ by over half."], "caution": "Some of these results are doubtful; see the notes after them.", "values": {"sites": {"Sb": {"isomer_shift_mm_per_s": 0.4, "quadrupole_coupling_mm_per_s": -0.22, "Vzz_1e21_V_per_m2": 0.5, "asymmetry": 0, "Vzz_axis": "along c"}}}, "structure": {"cell": {"a": 4.023, "c": 12.075}, "sites": [["Pt", "1a", 0, 0, 0], ["Pt", "2e", 0, 0.5, 0.5], ["Pt", "2g", 0, 0, 0.3331], ["Pt", "4i", 0, 0.5, 0.1673], ["In", "2h", 0.5, 0.5, 0.3369], ["Sb", "1c", 0.5, 0.5, 0]], "relaxed_in": "r²SCAN", "starting_structure": "a calculated one from the Alexandria database"}, "ground_state": {"method": "r²SCAN", "program": "dft", "energy_above_hull_meV_per_atom": 16, "magnetic_order": "none"}, "notes_on_the_results": {"notes": ["At Sb, a coarser mesh of k-points changes the quadrupole coupling by 0.01 mm/s.", "By Löwdin's projections, Sb's valence shell holds 1.68 s and 3.02 p electrons, of which the p orbital along the axis of Vzz holds 1.00 electrons, and the two across it 1.01 each on average. These counts move charge from anions to cations, so they compare only between sites with like neighbours, and to about 0.03 electron. In our tests an imbalance of under 0.2 electron followed the gradient poorly. In a few test crystals an s electron was worth about −19 mm/s of shift, and a p electron +1."]}, "run_times": {"this_property": ["r²SCAN single point with electric field gradients (12 atoms, 968 k-points): 12 s on 16 vCPUs (AMD EPYC).", "r²SCAN single point with electric field gradients (12 atoms, 432 k-points): 22 s on 4 vCPUs (AMD EPYC).", "r²SCAN single point (12 atoms, 432 k-points): 36 s on 4 vCPUs (AMD EPYC).", "Together these used 7.1 vCPU-minutes."]}}